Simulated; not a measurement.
{"formula": "KNb13O33", "space_group": "C2/m", "property": "elastic stiffness", "method": {"name": "r²SCAN, from the stresses under small strains with the atoms relaxed, at 0 K", "program": "dft", "known_error": "In our tests of r²SCAN on semiconductors and insulators without moments, the bulk modulus was typically 6% from the measured one (167 crystals), and the shear modulus 4%, mostly too high (57)."}, "notes": ["The remaining notes are on the crystal's structure and ground state.", "The gap in r²SCAN is typically 20 to 30% too narrow, by our tests."], "caution": "Some of these results are doubtful; see the notes after them.", "structure": {"cell": {"a": 22.685, "b": 3.823, "c": 15.42, "beta": 90.95}, "sites": [["K", "2a", 0, 0, 0], ["Nb", "2d", 0, 0.5, 0.5], ["Nb", "4i", 0.2078, 0, 0.1278], ["Nb", "4i", 0.276, 0, 0.3618], ["Nb", "4i", 0.3438, 0, 0.5929], ["Nb", "4i", 0.3613, 0, 0.0312], ["Nb", "4i", 0.4112, 0, 0.8208], ["Nb", "4i", 0.4307, 0, 0.2707], ["O", "2c", 0, 0, 0.5], ["O", "4i", 0.0699, 0, 0.7478], ["O", "4i", 0.1118, 0, 0.1668], ["O", "4i", 0.154, 0, 0.9977], ["O", "4i", 0.1804, 0, 0.4016], ["O", "4i", 0.2339, 0, 0.2368], ["O", "4i", 0.2483, 0, 0.6373], ["O", "4i", 0.2768, 0, 0.0689], ["O", "4i", 0.3047, 0, 0.4729], ["O", "4i", 0.3166, 0, 0.8863], ["O", "4i", 0.3477, 0, 0.3049], ["O", "4i", 0.3696, 0, 0.7108], ["O", "4i", 0.4013, 0, 0.1307], ["O", "4i", 0.4176, 0, 0.5472], ["O", "4i", 0.4259, 0, 0.9497], ["O", "4i", 0.4655, 0, 0.3794], ["O", "4i", 0.4869, 0, 0.7902]], "relaxed_in": "r²SCAN", "starting_structure": "a calculated one from the Materials Cloud three-dimensional crystals database, as copied in the data set Massive Atomic Diversity"}, "values": {"bulk_modulus_GPa": null, "shear_modulus_GPa": null, "young_modulus_GPa": null, "poisson_ratio": null, "elastically_stable": null, "elastic_constants_GPa": null, "density_g_per_cm3": 4.41}, "ground_state": {"method": "r²SCAN", "program": "dft", "energy_above_hull_meV_per_atom": 4, "magnetic_order": "none"}, "notes_on_the_results": {"notes": ["Two cells with opposite strains lie on average 0.12 meV per atom lower than they would if their stress were linear in the strain, so the stresses give no reliable elastic constants. That happens where the structure is a shallow saddle at 0 K, so that a small strain of either sign tips its atoms off their places.", "A linear fit to the stresses all the same gives, in GPa, C₁₁ = 272, C₁₂ = 120, C₁₃ = 109, C₂₂ = 314, C₂₃ = 94.2, C₃₃ = 251, C₄₄ = 48.3, C₅₅ = 71.9, C₆₆ = 42.8, C₁₅ = −33.5, C₂₅ = −4.9, C₃₅ = 20.7, C₄₆ = 1.7 (atoms relaxed under strains of about 1%, x along a and y in the plane of a and b). Hill's mean of those gives a bulk modulus of 164 GPa and a shear modulus of 62.5 GPa. These numbers may be far off, and don't count as results."]}, "run_times": {"this_property": ["r²SCAN relaxation in a fixed cell for the elastic constants, 9 runs (47 atoms, 40 k-points): from 87 s (4 steps) to 2.9 min (10 steps) on 16 vCPUs (Intel Xeon), summing to 18 min."]}}